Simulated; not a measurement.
{"formula": "NH4NaLi2(SO4)2", "space_group": "C2", "property": "Bader charges", "method": {"name": "r²SCAN, with Bader's analysis of the density", "program": "our DFT code", "known_error": "In our tests on over 100 crystals, our DFT code's and VASP's mean charges of an element differed by 0.01 e in the median, and by about 0.3 e at most, in perchlorates, where our DFT code's match a calculation with all the electrons."}, "notes": ["A Bader charge is not an oxidation state: in a salt it's usually smaller, and in an alloy it also counts how the atoms share the space.", "Our own script averages the atoms' charges, and gives any maximum of the density on a bond between two like atoms of a non-metal or metalloid to those atoms.", "The remaining notes are on the crystal's structure and ground state.", "The gap in r²SCAN is typically 20 to 30% too narrow, by our tests."], "values": {"mean_charges_e": {"Na": 0.91, "Li": 0.91, "N": -1.17, "H": 0.51, "S": 4.09, "O": -1.47}, "mean_basin_volumes_Å3": {"Na": 9.0, "Li": 3.0, "N": 16.0, "H": 2.7, "S": 3.5, "O": 17.2}}, "structure": {"cell": {"a": 27.674, "b": 4.963, "c": 8.232, "beta": 91.26}, "sites": [["Na", "2a", 0, 0, 0], ["Na", "4c", 0.1281, 0.9951, 0.1539], ["Li", "4c", 0.064, 0.4637, 0.847], ["Li", "4c", 0.1194, 0.4604, 0.5213], ["Li", "4c", 0.1898, 0.95, 0.4959], ["N", "2b", 0, 0.027, 0.5], ["N", "4c", 0.2128, 0.4718, 0.8457], ["H", "4c", 0.0146, 0.9125, 0.5923], ["H", "4c", 0.0266, 0.1468, 0.4519], ["H", "4c", 0.1883, 0.6265, 0.8285], ["H", "4c", 0.2087, 0.3246, 0.7599], ["H", "4c", 0.2071, 0.3931, 0.9602], ["H", "4c", 0.2471, 0.5502, 0.8391], ["S", "4c", 0.0509, 0.4672, 0.2033], ["S", "4c", 0.1127, 0.9579, 0.7461], ["S", "4c", 0.2072, 0.4568, 0.3123], ["O", "4c", 0.0006, 0.3672, 0.1949], ["O", "4c", 0.0524, 0.7635, 0.1925], ["O", "4c", 0.065, 0.841, 0.7832], ["O", "4c", 0.0731, 0.3727, 0.359], ["O", "4c", 0.0779, 0.3476, 0.0667], ["O", "4c", 0.1074, 0.2518, 0.7159], ["O", "4c", 0.1312, 0.8292, 0.5961], ["O", "4c", 0.1473, 0.9106, 0.8817], ["O", "4c", 0.1813, 0.327, 0.4482], ["O", "4c", 0.1897, 0.7374, 0.2942], ["O", "4c", 0.1972, 0.3002, 0.1619], ["O", "4c", 0.2404, 0.956, 0.6531]], "relaxed_in": "r²SCAN", "starting_structure": "a measured one from the Crystallography Open Database"}, "ground_state": {"method": "r²SCAN", "program": "our DFT code", "energy_above_hull_meV_per_atom": 0, "magnetic_order": "none"}, "run_times": {"this_property": ["Our DFT code, r²SCAN single point with Bader charges (54 atoms, 80 k-points): 42 s on 16 vCPUs (AMD EPYC)."]}}